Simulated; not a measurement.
{"formula": "CaCu3Fe2Sb2O12", "space_group": "Pn-3", "property": "band gap and magnetic moments under pressure", "method": {"name": "r²SCAN+U (U = 2.5 eV on Fe), from cells of slightly less and more volume with the shape and atoms relaxed, at 0 K", "program": "dft", "known_error": "In our tests of r²SCAN on nine mostly stiff crystals without moments, the gap's dE/d ln V was on average 1.0 eV from the measured one and its dE/dP 7 meV per GPa, though a soft crystal's error per GPa can be many times that, and those tests say nothing of a magnet's slopes."}, "notes": ["The slopes leave out spin–orbit coupling, which can change them.", "The remaining notes are on the crystal's structure and ground state.", "r²SCAN binds monovalent Cu in oxides too weakly against divalent Cu and the metal, by about 0.1 eV for each Cu atom in our test against measurement. So it makes Cu₂O unstable against CuO and Cu, though the real one is stable.", "r²SCAN+U can choose the wrong magnetic order, or give one to a crystal that really has none."], "caution": "The crystal's structure or ground state is in some doubt; see the notes after the results.", "values": {"gap_slope_with_pressure_meV_per_GPa": 5.6, "gap_slope_with_log_volume_eV": -1.13, "least_direct_gap_slope_with_log_volume_eV": -1.99, "log_moment_slope_with_log_volume": 0.05, "hydrostatic_bulk_modulus_GPa": 203}, "structure": {"origin_choice": 2, "cell": {"a": 7.506}, "sites": [["Ca", "2a", 0.25, 0.25, 0.25], ["Cu", "6d", 0.25, 0.75, 0.75], ["Fe", "4b", 0, 0, 0], ["Sb", "4c", 0.5, 0.5, 0.5], ["O", "24h", 0.0554, 0.5753, 0.7524]], "relaxed_in": "r²SCAN+U (U = 2.5 eV on Fe)", "starting_structure": "a calculated one from the Materials Project"}, "ground_state": {"method": "r²SCAN+U", "program": "dft", "energy_above_hull_meV_per_atom": 21, "band_gap_eV": 1.76, "band_gap_with_spin_orbit_eV": 1.75, "magnetic_order": "ferrimagnetic"}, "notes_on_the_results": {"notes": ["With 2% less and more volume (steps of 0.02 in ln V), and the shape and atoms relaxed, in the same magnetic order, the pressure changes by +4.25 and −3.88 GPa, which is a bulk modulus of 203 GPa.", "The r²SCAN+U gap changes by +22 meV when squeezed and by −24 meV when stretched, so dE/d ln V is −1.13 eV and dE/dP is 5.6 meV per GPa.", "The least direct gap changes by +39 meV when squeezed and by −41 meV when stretched, so its dE/d ln V is −1.99 eV and its dE/dP is 9.8 meV per GPa.", "The integral of the spin density's size, which is 0.59 μB per atom, changes by −0.11% when squeezed and by +0.09% when stretched, so d ln m/d ln V is 0.05. The net moment doesn't change.", "The remaining notes are on the crystal's structure and ground state.", "The crystal has moments on Cu, which has no U, and in our tests on such compounds the gap in r²SCAN+U was typically a third of HSE06's."]}, "run_times": {"this_property": ["r²SCAN+U relaxation in a fixed cell, 3 runs (40 atoms, 5×5×5 k-mesh, spin-polarised): from 26 s (1 step) to 38 s (3 steps) on 16 vCPUs (AMD EPYC), summing to 1.7 min.", "r²SCAN+U single point with band energies, 3 runs (40 atoms, 5×5×5 k-mesh, bands at 20 k-points, spin-polarised): 29 to 35 s each on 16 vCPUs (AMD EPYC), summing to 96 s.", "Together these used 53 vCPU-minutes."]}}